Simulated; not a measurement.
{"formula": "Ba3GeO5", "space_group": "I4/mcm", "property": "Seebeck coefficient against doping and temperature", "of": {"carriers": "electrons"}, "method": {"name": "Boltzmann equation at a constant relaxation time, on HSE06's bands with spin–orbit coupling, as our own script fitted them to its levels and r²SCAN's", "program": "The DFT code and BoltzTraP2 26.3.1"}, "notes": ["BoltzTraP2 interpolated the bands from 302 k-points that symmetry leaves distinct, and misses further points near the edges by about 2 meV.", "Each mass is that of one parabolic band with as many electrons and the same conductivity or Seebeck coefficient.", "The values without an axis are for grains of all orientations side by side.", "While one sign of carrier conducts, the coefficient depends on how the relaxation time changes with energy, and not on its length. The second set of values has scattering in proportion to the density of states, which in doped crystals missed measurements by more, nearly always falling short, and sometimes had the wrong sign.", "Doping only moves the Fermi level in the static crystal's bands, which is crude at 10²¹ per cm³. Phonon drag and polarons are left out, and whether the crystal can be so doped or so heated isn't calculated.", "The remaining notes are on the crystal's structure and ground state.", "The gap in r²SCAN is typically 20 to 30% too narrow, by our tests."], "caution": "Some of these results are doubtful; see the notes after them.", "structure": {"cell": {"a": 7.319, "c": 11.636}, "sites": [["Ba", "4a", 0, 0, 0.25], ["Ba", "8h", 0.1818, 0.6818, 0], ["Ge", "4b", 0, 0.5, 0.25], ["O", "4c", 0, 0, 0], ["O", "16l", 0.1348, 0.6348, 0.3424]], "relaxed_in": "r²SCAN", "starting_structure": "a calculated one from the Materials Project"}, "values": {"net_doping_per_cm3": [1e+18, 1e+19, 1e+20, 1e+21], "seebeck_coefficient_microvolt_per_K": {"300 K": [-381, -193, -60, -72], "600 K": [-487, -294, -144, -99], "900 K": [-587, -393, -224, -119]}, "seebeck_coefficient_with_scattering_by_density_of_states_microvolt_per_K": {"300 K": [-330, -149, -29, 75], "600 K": [-422, -228, -64, 54], "900 K": [-490, -294, -114, 24]}, "seebeck_coefficient_by_axis_microvolt_per_K": {"a": {"300 K": [-381, -193, -59, -53], "600 K": [-482, -288, -132, -80], "900 K": [-572, -376, -205, -101]}, "c": {"300 K": [-381, -193, -61, -89], "600 K": [-495, -303, -163, -118], "900 K": [-610, -416, -251, -136]}}, "conductivity_over_relaxation_time_1e18_per_ohm_m_s": {"300 K": [0.066, 0.65, 5.9, 27], "600 K": [0.059, 0.58, 4.9, 25], "900 K": [0.043, 0.43, 3.7, 22]}, "conductivity_over_relaxation_time_by_axis_1e18_per_ohm_m_s": {"a": {"300 K": [0.062, 0.62, 5.6, 19], "600 K": [0.055, 0.54, 4.5, 18], "900 K": [0.039, 0.38, 3.2, 16]}, "c": {"300 K": [0.073, 0.72, 6.5, 41], "600 K": [0.066, 0.65, 5.7, 38], "900 K": [0.053, 0.52, 4.7, 34]}}, "fermi_level_above_the_conduction_band_bottom_eV": {"300 K": [-0.05, 0.02, 0.17, 0.36], "600 K": [-0.16, -0.03, 0.13, 0.34], "900 K": [-0.31, -0.13, 0.07, 0.31]}, "conductivity_mass_in_electron_masses": {"300 K": [0.43, 0.43, 0.48, 1.1], "600 K": [0.48, 0.49, 0.57, 1.1], "900 K": [0.65, 0.66, 0.76, 1.3]}, "seebeck_mass_in_electron_masses": {"300 K": [0.42, 0.42, 0.44, 2.5], "600 K": [0.47, 0.48, 0.62, 1.8], "900 K": [0.69, 0.71, 0.85, 1.5]}, "highest_power_factor_over_relaxation_time_1e10_W_per_m_K2_s": {"300 K": 14, "600 K": 25, "900 K": 32}, "doping_at_that_power_factor_per_cm3": {"300 K": 1e+21, "600 K": 9e+20, "900 K": 8e+20}, "seebeck_coefficient_at_that_power_factor_microvolt_per_K": {"300 K": -72, "600 K": -102, "900 K": -130}, "with_a_coefficient_of_at_least_100_microvolt_per_K": {"highest_power_factor_over_relaxation_time_1e10_W_per_m_K2_s": {"300 K": 2.6}, "doping_at_that_power_factor_per_cm3": {"300 K": 2e+19}, "seebeck_coefficient_at_that_power_factor_microvolt_per_K": {"300 K": -130}}, "gap_of_these_bands_eV": 4.53}, "ground_state": {"method": "r²SCAN", "program": "dft", "energy_above_hull_meV_per_atom": 0, "magnetic_order": "none"}, "notes_on_the_results": {"notes": ["The bands are r²SCAN's, corrected by a fit to HSE06's own levels at 35 k-points. Near the edges the fit misses a point that is left out of it by about 2 meV, on average.", "The bands have a gap of 4.53 eV, against a gap of 3.62 eV in r²SCAN with spin–orbit coupling.", "Within 0.3 eV of their bottom, the conduction bands have minima at Γ (one valley).", "The highest power factor is sought among the dopings of 10¹⁷ to 10²¹ per cm³ that give the coefficient the carriers' own sign, and leave the Fermi level within 0.5 eV of the gap. At 300 K it is still rising at one of those limits. At 300 K its coefficient is under 100 μV/K in size, so the carriers' own conduction of heat would leave a poor thermoelectric."], "on_the_method": {"known_error": "In our only tests with gaps over 1 eV in r²SCAN, on three oxides and TiCoSb, whose gaps reach 2.2 eV, it fell short of all 14 measured coefficients, typically by a third."}}, "run_times": {"this_property": ["r²SCAN+SOC single point with band energies, 7 runs (18 atoms, 32 k-points): from 10 s (bands at 5 k-points) to 59 s (bands at 98 k-points) on 16 vCPUs (AMD EPYC), summing to 4.2 min.", "Gaussian-process model of a hybrid's correction to the bands, 3 runs: 1 to 2 s each on 4 vCPUs (AMD EPYC), summing to 4 s.", "HSE06+SOC single point with band energies, 3 runs (18 atoms, 16 k-points, light settings): from 82 s (bands at 9 k-points) to 1.7 min (bands at 12 k-points) on 32 vCPUs (AMD EPYC), summing to 4.5 min.", "BoltzTraP2, band interpolation and Boltzmann transport (18 atoms, 12 bands, 302 irreducible k-points): 4 s on 4 vCPUs (AMD EPYC).", "BoltzTraP2, band interpolation and search for valleys (18 atoms, 12 bands, 302 irreducible k-points): 2 s on 4 vCPUs (AMD EPYC).", "Together these used 3.5 vCPU-hours."]}}